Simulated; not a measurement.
{"formula": "Ta6FeSn2", "space_group": "P-62m", "property": "orbital make-up of the electronic states", "method": {"name": "r²SCAN, with Löwdin's projections of the states", "program": "our DFT code", "known_error": "In our tests on 61 crystals, our DFT code and VASP agreed within 0.05 eV on a centre and 1 point on a share nine times in ten, but another choice of orbitals often changes a share by 10 to 60% of itself, and typically moves a centre by 0.1 eV, or by 0.3 for an early metal's d and 0.7 for a metal's p."}, "notes": ["Our DFT code projects the states on free atoms' orbitals, made orthogonal by Löwdin's method, and our own script averages over energy, so counts and shares are approximate.", "A shell's centre is the mean energy of the middle 80% of its filled states, over all its element's atoms, and its marks are the means around their 10% and 90% points. Its count includes its share of the bonds, so a formally empty shell has one too.", "Energies are from the Fermi level, and states are counted down to −12 eV, or −17 for Ta 5d, Sn 5s and Sn 5p. A shell may have gaps between its marks, so its centre is a mean and needn't be a level. Weight in a distant band can pull a mark far out, and the centre too.", "Densities of states are of both spins, and are converged to about 5%, except beside narrow peaks and in dips. Those at the Fermi level are averaged over about 0.1 eV, so beside a steep edge they take in its tail.", "The rest of the states lies in shells that aren't named, such as most elements' outer s, or in no orbital, as between the atoms. Most metals' empty p shells aren't projected on, so their neighbours' counts and shares take in part of that weight.", "These states are calculated without spin–orbit coupling, which would split Sn 5p and Ta 5d.", "The remaining notes are on the crystal's structure and ground state.", "r²SCAN puts the magnetic metals Cr, Fe and Co too low in energy beside many of their compounds, so one that has been made can seem unstable, most of all where that element is among its competing phases. r²SCAN puts grey tin, the reference for Sn, about 0.1 eV per atom too far below white tin, the metal (against the real difference in Mehl et al., arXiv:2010.07168). So a metal's formation energy can be about 0.1 eV too high for each Sn atom, as our fit to measured intermetallics also finds, with a wide scatter. That changes its energy above the hull only where elemental Sn is a competing phase.", "r²SCAN can give a metal moments that are too large, or that the real one lacks, and can choose the wrong order."], "values": {"filled_shells": {"Ta 5d": {"electrons_per_atom": 4.1, "centre_eV": -2.31, "lower_mark_eV": -4.9, "upper_mark_eV": -0.5}, "Fe 3d": {"electrons_per_atom": 6.8, "centre_eV": -2.32, "lower_mark_eV": -3.7, "upper_mark_eV": -0.6}, "Sn 5s": {"electrons_per_atom": 1.2, "centre_eV": -8.8, "lower_mark_eV": -10.4, "upper_mark_eV": -4.6}, "Sn 5p": {"electrons_per_atom": 3.0, "centre_eV": -3.82, "lower_mark_eV": -6.5, "upper_mark_eV": -1.6}}, "states_at_the_fermi_level_per_eV_per_atom": 0.59, "mean_states_per_eV_per_atom_in_ranges_from_the_fermi_level": {"−1.5 to 0 eV": 0.82, "−0.3 to 0 eV": 0.62, "0 to 0.3 eV": 0.58, "0 to 1.5 eV": 0.75}, "shares_at_the_fermi_level_percent": {"Ta 5d": 79, "Fe 3d": 13, "Sn 5p": 2, "the rest": 5}, "states_at_the_fermi_level_per_eV_per_atom_of_its_element": {"Ta 5d": 0.7, "Fe 3d": 0.69, "Sn 5s": 0.009, "Sn 5p": 0.055}}, "structure": {"cell": {"a": 7.435, "c": 3.371}, "sites": [["Ta", "3f", 0.3871, 0, 0], ["Ta", "3g", 0.7564, 0, 0.5], ["Fe", "1a", 0, 0, 0], ["Sn", "2d", "1/3", "2/3", 0.5]], "relaxed_in": "r²SCAN", "starting_structure": "a calculated one from the Alexandria database"}, "ground_state": {"method": "r²SCAN", "program": "our DFT code", "energy_above_hull_meV_per_atom": 98, "magnetic_order": "antiferromagnetic"}, "notes_on_the_results": {"notes": ["Within 1.5 eV of the Fermi level the density of states, per eV and atom and averaged over about 0.1 eV, is highest (1.04) at the lower end of that range. Within 1.5 eV of the Fermi level it is lowest (0.51) at +0.35 eV."]}, "run_times": {"this_property": ["Our DFT code, r²SCAN single point with density of states (36 atoms, 108 k-points, 500-point k-mesh for the density of states, spin-polarised): 6.0 min on 16 vCPUs (AMD EPYC)."]}}